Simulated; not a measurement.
{"property": "formation energy and charge levels of a defect in a 2D semiconductor or insulator", "host": "monolayer h-BN (honeycomb)", "formula": "BN", "defect": "an adatom of Ru", "symbol": "Ru_ad", "series": ["Adatoms on monolayer h-BN, with what is put in changing", "Monolayers with Ru as an adatom, with the host changing"], "method": "Plane-wave PAW DFT in our DFT code, on a free-standing monolayer that repeats only in its plane, with no symmetry and no vibrations. r²SCAN+rVV10 made 107 rough relaxations in a cell of 50 sites at one k-point, from different sites, remade bonds, random moves and net spins, and from the lowest neutral shapes among 120 relaxations in the learned potential PET-MAD and in another. r²SCAN+rVV10 relaxed the lowest few at each charge in the main cell of 162 sites at Γ, and HSE06, which has no dispersion here, relaxed the lowest few of those, and each charge's shape at the next. r²SCAN+rVV10 also tried HSE06's lowest. rev-vdW-DF2 relaxed only r²SCAN+rVV10's lowest, or failing that HSE06's. Each of these three functionals has its own lattice, which is held. Forces were brought under 0.025 eV/Å. The charges from −2 to +2 were tried. The screened hybrid is a single point on HSE06's structure. It is r²SCAN with a share of exact exchange that follows the sheet's calculated screening, from 18% at short range to 100% at long range. Spin–orbit coupling is only in the values that name it, which are single points with any moment along the normal. Each listed charge's lowest state in the main cell was tested by our DFT code's search for lower electronic states. A charged cell is corrected to a lone defect by our own form of the dielectric-slab correction (after Komsa and others, Phys. Rev. X 4, 031044), with r²SCAN+rVV10's static polarisabilities and the far atoms' potentials.", "lab_check_and_known_error": "This kind missed its lab check for levels, sites and ionisation energies, and passed it for the type of doping. The levels were measured by tunnelling in Mo and W dichalcogenides on substrates, while these sheets are free, and are themselves uncertain by 0.1 to 0.35 eV. With spin–orbit shifts added, HSE06's one-electron levels missed 21 measured depths by 0.30 eV on average (14% of the gap, against a mark of 10%), mostly by being shallower, and ordered 87% of clearly different pairs rightly. Its charge transition levels missed 12 by 0.29 eV (15%), the screened hybrid's by 0.27 (14%), and both ordered only 55% rightly. HSE06 had the measured type of doping in 24 of 26 cases, and the site, shape or spin in 10 of 14, some of them measured on thicker crystals, and two hosts' ionisation energies missed by 3% on average. Before doubtful measurements were set aside those were 25 of 29, 10 of 15 and, for three hosts, 6%. No formation energy was checked against a measurement. In r²SCAN+rVV10, and mostly in Mo and W dichalcogenides, a cell about twice as large moved formation energies and levels by 0.02 eV on average (under 1% of the mean energy or gap), though a shallow carrier's can move by 0.2. In that functional VASP repeated 49 formation energies to 0.02 eV on average (0.7% of their mean size), and 99 levels to under 0.01 eV (0.3% of the gap). In 59 cases from across this kind, a search with three times the starts found an HSE06 state that was over 0.1 eV lower (4% of a typical gap) at 10 of 195 charges, by up to 0.85 eV, though at none in a Mo or W dichalcogenide.", "definitions": "A defect counts as named while its guests stay near their sites and no other atom leaves its own by most of a bond. Other defects of the same atoms, such as swaps, weren't searched in full. Charge transition levels are thermodynamic, between the lowest shapes and spins found at each charge, and include the weakly screened energy of charging a sheet in vacuum. Of the band gaps, only the screened hybrid's and G₀W₀'s have that energy too, so a level just beyond another method's edge (a negative depth) can be inside a free sheet's gap. The screened hybrid's depths can be a few tenths of an eV too large, as its gap is mostly wider than G₀W₀'s and lacks spin–orbit coupling. A substrate or a dielectric would narrow the gap, and make donors and acceptors shallower. A carrier spreads over the cell if its mean weight on the outer half of the atoms is over 60% of that on all. A charge that is only such a carrier isn't counted, and a method that doesn't hold a charge has no value for its levels. A defect that is positive at mid-gap acts as a donor, and one that is negative as an acceptor, while a neutral one may still be a deep trap. There two charges are given where a level lies within 0.1 eV, and a neutral defect's spread carrier counts as given up. The screening length is 2π times the in-plane polarisability. One-electron levels are Kohn–Sham eigenvalues above that method's valence band, aligned by the far atoms with no charge correction. They're among the ten bands on either side of the last filled one, less those that spread over the cell. Without spin or spin–orbit coupling each holds two electrons. HSE06's solid reservoirs have r²SCAN+rVV10's cells, which are scaled to its own minimum unless they hold layers, chains or molecules. In a limit that is rich in one of the host's elements, the monolayer sets the other's, and no further compound is considered. A method in which the monolayer is unstable against its elements has no such limits. Heights count from the bent sheet, and nearest atoms are in Å from the defect's middle, with z along the normal. Moments are Hirshfeld's. A small v is a vacancy.", "notes": ["The bottom of this sheet's conduction band is a weakly bound state near the vacuum level, so depths from it are less sure.", "HSE06 suits metals poorly, so its formation energies that rest on metallic Ru are less sure, though the levels don't rest on that. In HSE06, r²SCAN+rVV10 and rev-vdW-DF2 that metal has a cohesion of about 5.3, 6.7 and 7.2 eV an atom.", "Ru_ad(-1) has another spin within 0.05 eV in HSE06, so its spin is undecided.", "At the charge +2, HSE06 didn't hold a further hole at the defect.", "At the charge -2, HSE06 didn't hold a further electron at the defect."], "host_values": {"lattice_constants_Å": {"HSE06": [2.495], "r²SCAN+rVV10": [2.499], "rev-vdW-DF2": [2.509]}, "bonds_in_HSE06_Å": {"B–N": [1.44]}, "band_gap_eV": {"HSE06": 5.67, "screened hybrid": 7.72, "r²SCAN+rVV10": 5.21, "rev-vdW-DF2": 4.36, "r²SCAN+rVV10 with spin–orbit coupling": 5.21, "G₀W₀ from r²SCAN, on HSE06's structure": 7.34}, "valence_band_from_the_vacuum_eV": {"HSE06": -6.57, "screened hybrid": -7.85, "r²SCAN+rVV10": -6.04, "rev-vdW-DF2": -5.97, "r²SCAN+rVV10 with spin–orbit coupling": -6.04}, "static_screening_length_in_r²SCAN+rVV10_Å": 8.6, "formation_energy_eV_per_formula_unit": {"HSE06": -2.67, "r²SCAN+rVV10": -2.69, "rev-vdW-DF2": -2.55}}, "formation_energy_when_neutral_eV": {"from hcp Ru": {"HSE06": 4.9, "r²SCAN+rVV10": 5.78, "rev-vdW-DF2": 5.97}}, "energy_released_as_the_free_neutral_atom_joins_the_sheet_eV": {"HSE06": 0.38, "r²SCAN+rVV10": 0.89, "rev-vdW-DF2": 1.19}, "charge_with_the_Fermi_level_at_mid_gap": {"HSE06": "0", "screened hybrid": "0", "r²SCAN+rVV10": "0", "rev-vdW-DF2": "0"}, "charges_stable_within_the_gap": {"HSE06": [1, 0, -1], "screened hybrid": [1, 0, -1]}, "charge_transition_levels": [{"transition": "(+1/0)", "from_the_vacuum_eV": {"HSE06": -5.24, "screened hybrid": -5.25, "r²SCAN+rVV10": -5.39, "rev-vdW-DF2": -5.79, "r²SCAN+rVV10 with spin–orbit coupling": -5.38}, "above_the_valence_band_eV": {"HSE06": 1.33, "screened hybrid": 2.59, "r²SCAN+rVV10": 0.66, "rev-vdW-DF2": 0.19, "r²SCAN+rVV10 with spin–orbit coupling": 0.66}, "below_the_conduction_band_eV": {"HSE06": 4.34, "screened hybrid": 5.13, "r²SCAN+rVV10": 4.55, "rev-vdW-DF2": 4.18, "r²SCAN+rVV10 with spin–orbit coupling": 4.54}}, {"transition": "(0/-1)", "from_the_vacuum_eV": {"HSE06": -1.64, "screened hybrid": -1.74, "r²SCAN+rVV10": -1.94, "rev-vdW-DF2": -2.13, "r²SCAN+rVV10 with spin–orbit coupling": -1.94}, "above_the_valence_band_eV": {"HSE06": 4.93, "screened hybrid": 6.11, "r²SCAN+rVV10": 4.1, "rev-vdW-DF2": 3.85, "r²SCAN+rVV10 with spin–orbit coupling": 4.1}, "below_the_conduction_band_eV": {"HSE06": 0.74, "screened hybrid": 1.61, "r²SCAN+rVV10": 1.1, "rev-vdW-DF2": 0.52, "r²SCAN+rVV10 with spin–orbit coupling": 1.11}}], "agreement_of_the_methods": "HSE06, r²SCAN+rVV10 and rev-vdW-DF2 agree on the sign of the formation energy from the elements, and span 1.07 eV, or 18% of the largest. HSE06, screened hybrid, r²SCAN+rVV10 and rev-vdW-DF2 agree on its charge at mid-gap. From the vacuum, the 4 functionals' (+1/0) levels span 0.55 eV, or 10% of HSE06's gap. From the vacuum, the 4 functionals' (0/-1) levels span 0.49 eV, or 9% of HSE06's gap.", "states": [{"charge": 1, "method": "HSE06", "net_spin_μB": 3, "structure": "One Ru lies 2.02 Å from the sheet's middle plane, in a hollow, with 3 N at 2.41 (×2) and 2.49 Å and 3 B at 2.44 and 2.55 (×2) Å. The sheet bends by 0.2 Å across the cell.", "largest_moments_μB": ["Ru 2.73", "N 0.06", "N 0.05", "N 0.05"], "Bader_charges_e": ["Ru +0.71"], "one_electron_levels_in_the_gap_eV": {"HSE06": ["2.29: up, empty, 83% on Ru, 10% on N, 7% on B", "5.08: up, empty, 40% on B, 34% on Ru, 26% on N", "5.16: up, empty, 43% on B, 29% on Ru, 27% on N", "5.65 (×2): up, empty, 61% on B, 30% on N, 8% on Ru", "2.16: down, empty, 82% on Ru, 10% on B, 8% on N", "2.86: down, empty, 84% on Ru, 10% on N, 5% on B", "3.07: down, empty, 86% on Ru, 9% on N, 5% on B", "3.11: down, empty, 81% on Ru, 11% on N, 8% on B", "5.30: down, empty, 48% on B, 27% on N, 25% on Ru", "5.49: down, empty, 46% on B, 28% on N, 26% on Ru"], "r²SCAN+rVV10 with spin–orbit coupling": ["0.96: empty", "1.50: empty", "1.87: empty", "1.97: empty", "2.55: empty", "4.42: empty", "4.46: empty", "4.65: empty", "4.75: empty", "4.91: empty", "4.96: empty", "5.03 (×2): empty", "5.07 (×3): empty", "5.13: empty"]}, "charge_correction_eV": 0.97, "nearest_atoms": ["Ru 0.00 0.00 2.18", "N -0.08 -1.39 0.21", "N 1.17 0.78 0.21", "B 1.19 -0.68 0.16", "N -1.33 0.77 0.22", "B -1.36 -0.68 0.13", "B -0.08 1.52 0.13"], "next_states_found": [{"higher_by_eV": {"HSE06": 0.15}, "net_spin_μB": 3, "structure": "One Ru lies 2.10 Å from the sheet's middle plane, in line with a site of B along the normal, with 1 B at 2.16 Å and 3 N at 2.41, 2.54 and 2.59 Å. The sheet bends by 0.1 Å across the cell."}, {"higher_by_eV": {"HSE06": 0.31}, "net_spin_μB": 1, "structure": "One Ru lies 1.80 Å from the sheet's middle plane, in a hollow, with 3 N at 2.18 (×2) and 2.51 Å and 3 B at 2.22 and 2.43 (×2) Å."}]}, {"charge": 0, "method": "HSE06", "net_spin_μB": 2, "structure": "One Ru lies 1.82 Å from the sheet's middle plane, in a hollow, with 3 B at 2.30 Å and 3 N at 2.36 Å.", "largest_moments_μB": ["Ru 1.88"], "Bader_charges_e": ["Ru +0.22"], "one_electron_levels_in_the_gap_eV": {"HSE06": ["0.90 (×2): up, filled, 77% on Ru, 13% on N, 10% on B", "0.98: up, filled, 88% on Ru, 6% on B, 6% on N", "1.36 (×2): up, filled, 72% on Ru, 21% on N, 6% on B", "4.05: up, empty, 78% on Ru, 12% on N, 9% on B", "1.66 (×2): down, filled, 74% on Ru, 14% on N, 13% on B", "1.71: down, filled, 87% on Ru, 7% on B, 7% on N", "4.61: down, empty, 74% on Ru, 15% on N, 12% on B", "5.28 (×2): down, empty, 76% on Ru, 14% on B, 9% on N"], "r²SCAN+rVV10 with spin–orbit coupling": ["0.87: filled", "1.06: filled", "1.17: filled", "1.29: filled", "1.35: filled", "1.55: filled", "1.61: filled", "1.79: filled", "3.13: empty", "3.85: empty", "4.11 (×2): empty"]}, "nearest_atoms": ["Ru 0.00 0.00 1.87", "B 1.26 -0.73 0.09", "B 0.00 1.46 0.09", "B -1.26 -0.73 0.09", "N 0.00 -1.45 0.01", "N 1.25 0.73 0.01", "N -1.26 0.73 0.01"], "next_states_found": [{"higher_by_eV": {"HSE06": 0.29}, "net_spin_μB": 4, "structure": "One Ru lies 2.50 Å from the sheet's middle plane, leaning from its nearest atom, with 1 B at 2.52 Å."}]}, {"charge": -1, "method": "HSE06", "net_spin_μB": 3, "structure": "One Ru lies 1.84 Å from the sheet's middle plane, in a hollow, with 3 B at 2.28 Å and 3 N at 2.42 Å.", "largest_moments_μB": ["Ru 2.69"], "Bader_charges_e": ["Ru -0.37"], "one_electron_levels_in_the_gap_eV": {"HSE06": ["0.15: up, filled, 86% on N, 11% on B", "1.97 (×2): up, filled, 79% on Ru, 11% on B, 9% on N", "2.21: up, filled, 88% on Ru, 7% on B, 6% on N", "2.41 (×2): up, filled, 73% on Ru, 19% on N, 8% on B", "4.42: up, filled, 74% on Ru, 14% on N, 11% on B", "0.20 (×2): down, filled, 87% on N, 12% on B", "2.92 (×2): down, filled, 68% on Ru, 18% on B, 14% on N", "3.25: down, filled, 85% on Ru, 9% on B, 7% on N"], "r²SCAN+rVV10 with spin–orbit coupling": ["0.16 (×2): filled", "0.20 (×2): filled", "1.95: filled", "2.14: filled", "2.33: filled", "2.38 (×2): filled", "2.72: filled", "2.80: filled", "3.31: filled", "3.77: filled"]}, "charge_correction_eV": 1.01, "nearest_atoms": ["Ru 0.00 0.00 1.74", "B 1.25 -0.72 -0.03", "B -1.25 -0.72 -0.03", "B 0.00 1.44 -0.03", "N 0.00 -1.45 -0.20", "N 1.26 0.73 -0.20", "N -1.26 0.73 -0.20"], "next_states_found": [{"higher_by_eV": {"HSE06": 0.04}, "net_spin_μB": 1, "structure": "One Ru lies 1.90 Å from the sheet's middle plane, in line with a site of N along the normal, with 1 N at 2.06 Å and 3 B at 2.25 and 2.28 (×2) Å. The sheet bends by 0.2 Å across the cell."}]}], "lowest_neutral_shapes_of_the_search": [{"method": "r²SCAN+rVV10, roughly, in the small cell", "above_the_lowest_eV": 0.0, "net_spin_μB": 2, "structure": "One Ru lies 1.80 Å from the sheet's middle plane, in a hollow, with 3 B at 2.29 Å and 3 N at 2.36 Å."}, {"method": "r²SCAN+rVV10, roughly, in the small cell", "above_the_lowest_eV": 0.31, "net_spin_μB": 4, "structure": "One Ru lies 2.33 Å from the sheet's middle plane, bridging two atoms, with 1 B at 2.29 Å and 1 N at 2.59 Å."}, {"method": "r²SCAN+rVV10, roughly, in the small cell", "above_the_lowest_eV": 1.11, "net_spin_μB": 0, "structure": "One Ru lies 1.75 Å from the sheet's middle plane, in a hollow, with 3 B at 2.09 and 2.38 (×2) Å and 2 N at 2.13 Å. The sheet bends by 0.2 Å across the cell."}], "run_times": ["r²SCAN+rVV10 single point in our DFT code (50 atoms): 9 s on 4 vCPUs (AMD EPYC).", "r²SCAN+rVV10 rough relaxations of the search, up to eight in turn, in our DFT code, 21 runs (51 atoms): 70 to 9,069 s each on 4 vCPUs (AMD EPYC, Intel Xeon).", "relaxations with a learned potential, and not DFT (51 atoms): 9 s on one shared H100.", "relaxations with the learned potential PET-MAD, and not DFT (51 atoms): 74 s on 16 vCPUs (Intel Xeon).", "r²SCAN+rVV10 single point in our DFT code, 5 runs (162 to 163 atoms): 28 to 147 s each on 16 vCPUs (AMD EPYC).", "r²SCAN+rVV10 relaxation in our DFT code, 13 runs (163 atoms): 98 to 4,192 s each on 16 vCPUs (AMD EPYC, Intel Xeon).", "HSE06 single point in our DFT code (162 atoms): 16 s on one H200.", "HSE06 relaxation in our DFT code, 8 runs (163 atoms): 20 to 30 s each on one H200.", "HSE06 relaxation in our DFT code, 3 runs (163 atoms): 530 to 8,390 s each on 16 vCPUs (AMD EPYC, AMD EPYC 9755).", "HSE06 search for a lower electronic state in our DFT code, 4 runs (163 atoms): 653 to 2,055 s each on 32 vCPUs (AMD EPYC, Intel Xeon).", "r²SCAN+rVV10 search for a lower electronic state in our DFT code, 3 runs (163 atoms): 155 to 529 s each on 16 vCPUs (AMD EPYC).", "screened hybrid single point in our DFT code (162 atoms): 33 s on one H200.", "screened hybrid single point with a search for a lower electronic state in our DFT code, 3 runs (163 atoms): 2,834 to 13,567 s each on 32 vCPUs (Intel Xeon).", "rev-vdW-DF2 single point in our DFT code (162 atoms): 27 s on 16 vCPUs (AMD EPYC).", "rev-vdW-DF2 relaxation with a search for a lower electronic state in our DFT code, 3 runs (163 atoms): 126 to 332 s each on 16 vCPUs (AMD EPYC, Intel Xeon).", "r²SCAN+rVV10 spin–orbit single point in our DFT code (162 atoms): 14 s on one H200.", "r²SCAN+rVV10 spin–orbit single point with a search for a lower electronic state in our DFT code, 3 runs (163 atoms): 447 to 2,216 s each on 32 vCPUs (AMD EPYC, AMD EPYC 9755, Intel Xeon)."]}